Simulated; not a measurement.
{"property": "capture of carriers at a defect's level", "host": "4H-SiC", "formula": "SiC", "space_group": "P6_3mc", "defect": "B on a site of Si next to Ge on a site of Si", "symbol": "B_Si–Ge_Si", "level": "(0/-1)", "lies_on": "the hexagonal site of Si and the hexagonal site of Si", "series": ["Capture at the levels of B_Si–Ge_Si in 4H-SiC", "Capture at the (0/-1) level of B_Si in 4H-SiC, alone and with a neighbouring defect", "Capture at the (0/-1) level of Ge_Si in 4H-SiC, alone and with a neighbouring defect"], "method": "Every value is calculated by DFT, and not measured, in our plane-wave PAW DFT code. Each is under its method's name: the screened hybrid HSE06; DD-r²SCAN, which is r²SCAN with a share of 1/ε∞ = 0.151 of unscreened exact exchange; the middle-range hybrid HISS; or plain r²SCAN, whose gap is too narrow. The cell has 160 sites, on r²SCAN's lattice, with a shifted 2×2×2 k-mesh and smooth cutoffs centred on 390 eV (HSE06, DD-r²SCAN, HISS and r²SCAN). Each charge's start came from a search of many sites, shapes and spins in r²SCAN and HSE06, on an earlier build. HSE06 relaxed those starts. To find two states that a downhill path joins, one charge's structure is then given the other charge and relaxed. Each method relaxed both states at those spins, and followed each along the line through the minima, with closed shells kept unpolarised. Lower electronic states were searched for at both minima's structures, and not at the other points. The points take a looser SCF tolerance than the default, which moved a test's energy by under 0.2 meV. Where the carrier leaves its orbital on the defect, the difference of the two curves is extended as a straight line. Levels have Kumagai and Oba's correction (Phys. Rev. B 89, 195205), and count from that method's own band edges. The ions beyond the cell are added, as a second vibration that a point charge displaces, to the relaxation energies, Huang–Rhys factors, light, barriers and cross-sections. Cross-sections follow Alkauskas, Yan and Van de Walle (Phys. Rev. B 90, 075202), on each method's anharmonic curves. All take HSE06's electron–phonon coupling with the bands within 26 meV of the edge, uncorrected for the cell's charge, and a point charge's Sommerfeld factor at HSE06's harmonic mean mass. That analysis is by our own code. There is no spin–orbit coupling, dispersion term, vibrational entropy or narrowing of the gap by vibrations.", "lab_check": {"result": "This kind missed most of the marks that were set before it was compared with measurements. Only its levels passed. The figures are HSE06's, mostly for Si, Ge and GaN, and no gate oxide or silicon nitride was checked.", "levels": "Passed in HSE06 and DD-r²SCAN, and missed in the other two. 55 of 57 were found, and missed by 0.13 eV on average (10% of the gap), and by up to 0.67. DD-r²SCAN's missed by 0.13, HISS's by 0.18 and r²SCAN's by 0.28. Differences within a host missed by 0.14 eV, which is 90% of their mean size, though those over 0.2 eV had the right sign in 93% of pairs. The only three in oxides (Ga₂O₃ and ZnO) were all about 0.4 eV too shallow (34 to 71% of their depth). HSE06's gaps of GaN and AlN are 8% too narrow, and the other hybrids' 5 to 16% too wide. Oxides' gaps may be further off.", "relaxation_energies": "Missed. 20 were too large by 0.17 eV on average (53% of the measured mean), as an offset and not a factor, and the other hybrids' were larger still. In GaN about 0.07 eV of that comes from how the measured ones are defined. Changes within a host were good to 28%, and those over 0.1 eV had the right sign in 96% of pairs. Ten phonon energies were 37% too low, largely as they leave out the ions beyond the cell.", "light": "Missed. All 16 energies were too low, by 0.45 eV on average (17%; DD-r²SCAN's missed by 12% and HISS's by 11%) and by up to 1.3 in ZnO, though changes over 0.2 eV within a host all had the right sign. Ten widths in GaN were within 11% on average, but their order was unreliable.", "cross_sections": "Missed badly. 30 of 44 got a value. The 16 that release under three times their relaxation energy were off by a median factor of 10, and by up to 10⁵. The other 14 were off by a median factor of about 6,000, and by up to 10¹⁰ or more, nearly all too low, as were all 7 at attractive centres.", "barriers": "Missed. The cross-sections' own had a value for only 11, which missed by 0.02 eV on average, or as much as their size. Of the 16 classical barriers on the curves, 8 were under 0.1 eV, and the rest were 0.12 to 2.3 eV. So a high barrier or a small cross-section here doesn't show that the real capture is slow."}, "known_error": "A random sample, of 69 levels of 25 defects, was repeated in HSE06 in a cell about twice as large, at one k-point. In gaps over 2 eV the levels moved by 0.3% of the gap on average, the relaxation energies by 1.5% of their mean and the barriers by 5% of theirs. In narrower gaps those were 1.3%, 7% and 27%, the last mostly in a few cases. Cross-sections typically moved under twofold, but at worst by over 10⁵ (in Ge). By the later, fuller set of those repeats, about one in nine distances between the minima, and one in seven Huang–Rhys factors, moved by 10% or more. Searching 26 crossings in all coordinates changed their barriers by about 20% of their mean, and lowered 5 by over 0.1 eV. In a small cell, VASP's HSE06 repeated 172 sums of the two relaxation energies to 0.3% of their mean in the wider gaps, and to 0.5% in the narrower. In one more it ended in another electronic state, and was 55% higher. A barrier that rests on an extended curve is rough. Searching 61 defects again, with three times the random moves, found a lower state at 7 of their 183 stable charges (4%).", "definitions": "Q is the mass-weighted distance along the straight line from the higher charge's minimum (x = 0) to the lower's (x = 1). A charge's relaxation energy is its energy at the other's structure above its own minimum. Its phonon energy is from the cell's curvature along Q about that minimum, and its Huang–Rhys factor counts the phonons in its relaxation. A barrier on the curves is the least classical energy at which the two states meet, with the carrier at its band's edge. Tunnelling or a crossing off the line can make a real activation energy far lower, and a repulsive centre's field adds to it. Marcus's is (released − λ)²/4λ, for the mean relaxation energy λ, where the two are within twofold. A capture is inverted if it releases more than the final charge's relaxation energy. Light's energies are vertical ones, between the level and that band's edge. They're given where they lie in the gap and both charges keep the carrier on the defect, and don't show that it glows. A width is at half height, for a Gaussian. It takes one vibration along the line for all those in the cell, and so is narrower than they would give wherever soft and stiff ones both take part. A cross-section is for direct capture by many phonons alone, into one final structure, and is the coefficient over √(3kT/m), with the density-of-states mass. It leaves out capture through excited or hydrogen-like states, other vibrations, Auger capture and light, so a real one can be far larger. The carrier is taken to be in its band, though many oxides trap holes by themselves. A host's atom between the sites, with an empty site beside it, has sometimes just swung aside by about 1 Å, with its bonds whole. A small v is a vacancy.", "notes_with_values_in_HSE06_unless_they_name_another_method": ["Some of these results are doubtful; see the notes after them."], "band_gap_eV": {"HSE06": 3.14, "DD-r²SCAN": 3.5, "HISS": 3.68, "r²SCAN": 2.61}, "level_above_valence_band_eV": {"HSE06": 0.32, "DD-r²SCAN": 0.54, "HISS": 0.7, "r²SCAN": 0.06}, "distance_between_the_minima_u½Å": {"HSE06": 1.85, "DD-r²SCAN": 1.94, "HISS": 2.1, "r²SCAN": 1.66}, "longest_move_of_an_atom_Å": {"HSE06": 0.37, "DD-r²SCAN": 0.38, "HISS": 0.41, "r²SCAN": 0.34}, "part_of_each_relaxation_energy_from_ions_beyond_the_cell_eV": 0.09, "states": [{"charge": 0, "net_spin_μB": 1, "structure_in_HSE06": "One Ge lies on a 4-fold site of Si, with 4 C at 1.96 to 1.97 Å. Those two atoms are 3.07 Å apart.", "relaxation_is_a_rough_one_from_an_extended_curve_in": "HSE06, DD-r²SCAN, HISS and r²SCAN", "relaxation_energy_eV": {"HSE06": 0.61, "DD-r²SCAN": 0.73, "HISS": 1.05, "r²SCAN": 0.3}, "phonon_energy_meV": {"HSE06": 42, "DD-r²SCAN": 45, "HISS": 50, "r²SCAN": 35}, "Huang_Rhys_factor": {"HSE06": 13.0, "DD-r²SCAN": 15.0, "HISS": 20.0, "r²SCAN": 6.8}}, {"charge": -1, "net_spin_μB": 0, "structure_in_HSE06": "One Ge lies on a 4-fold site of Si, with 4 C at 1.95 to 1.98 Å. One B lies on a 4-fold site of Si, with 4 C at 1.74 to 1.78 Å. Those two atoms are 3.04 Å apart.", "relaxation_energy_eV": {"HSE06": 1.18, "DD-r²SCAN": 1.21, "HISS": 1.35, "r²SCAN": 0.98}, "phonon_energy_meV": {"HSE06": 76, "DD-r²SCAN": 74, "HISS": 75, "r²SCAN": 74}, "Huang_Rhys_factor": {"HSE06": 15.0, "DD-r²SCAN": 16.0, "HISS": 18.0, "r²SCAN": 13.0}}], "electron_capture": {"reaction": "B_Si–Ge_Si(0) + e⁻ → B_Si–Ge_Si(-1)", "centre": "neutral", "energy_released_eV": {"HSE06": 2.82, "DD-r²SCAN": 2.96, "HISS": 2.98, "r²SCAN": 2.55}, "Marcus's_barrier_eV": {"HSE06": 1.04, "DD-r²SCAN": 1.01, "HISS": 0.66}, "emitted_light_eV": {"HSE06": 1.64, "DD-r²SCAN": 1.75, "HISS": 1.63, "r²SCAN": 1.57}, "its_width_at_0_K_eV": {"HSE06": 0.53, "DD-r²SCAN": 0.52, "HISS": 0.51, "r²SCAN": 0.54}, "direct_multiphonon_cross_section_at_300_K_cm²": {"HSE06": 3.8e-23, "DD-r²SCAN": 3.9e-24, "HISS": 2e-23, "r²SCAN": 1.7e-22}, "its_range_among_the_hybrids_in_decades": 1.0, "in_HSE06": {"coupling_eV_per_u½Å": 0.044, "coupling_taken_at": "B_Si–Ge_Si(0)", "Sommerfeld_factor_at_300_K": 1.0, "coefficient_at_300_K_cm³_per_s": 7.4e-16, "cross_section_cm²": {"150 K": 1.2e-23, "450 K": 1.7e-22}, "its_activation_energy_near_300_K_eV": 0.08}}, "hole_capture": {"reaction": "B_Si–Ge_Si(-1) + h⁺ → B_Si–Ge_Si(0)", "centre": "attractive", "energy_released_eV": {"HSE06": 0.32, "DD-r²SCAN": 0.54, "HISS": 0.7, "r²SCAN": 0.06}, "barrier_rests_on_an_extended_curve_in": "HSE06, DD-r²SCAN, HISS and r²SCAN", "barrier_on_the_curves_eV": {"HSE06": 0.05, "DD-r²SCAN": 0.02, "HISS": 0.05, "r²SCAN": 0.06}, "Marcus's_barrier_eV": {"HSE06": 0.09, "DD-r²SCAN": 0.05, "HISS": 0.05}, "absorbed_light_that_frees_the_carrier_eV": {"HSE06": 1.5, "DD-r²SCAN": 1.76, "HISS": 2.05, "r²SCAN": 1.04}, "doubts_on_the_cross_section": "A value over 2.6e-14 cm² passes what s-wave scattering allows at 300 K, so it only shows that the capture is very fast.", "direct_multiphonon_cross_section_at_300_K_cm²": {"HSE06": 9.5e-13, "DD-r²SCAN": 2.6e-12, "HISS": 1.1e-12, "r²SCAN": 6.1e-13}, "its_range_among_the_hybrids_in_decades": 0.4, "in_HSE06": {"coupling_eV_per_u½Å": 0.16, "coupling_taken_at": "B_Si–Ge_Si(0)", "Sommerfeld_factor_at_300_K": 13.0, "coefficient_at_300_K_cm³_per_s": 8.6e-06, "cross_section_cm²": {"150 K": 1.8e-12, "450 K": 7.1e-13}, "its_activation_energy_near_300_K_eV": -0.02}}, "agreement_between_methods": {"the_level_lies": {"in the gap's lower half": "HSE06, DD-r²SCAN, HISS and r²SCAN"}, "the_lower_barrier_on_the_curves_is": {"the hole's": "HSE06, DD-r²SCAN, HISS and r²SCAN"}, "the_electron's_capture_is": {"inverted": "HSE06, DD-r²SCAN, HISS and r²SCAN"}, "the_hole's_capture_is": {"not inverted": "HSE06, DD-r²SCAN, HISS and r²SCAN"}, "range_of_λ_among_the_hybrids_as_percent_of_its_mean": 30}, "atoms_in_HSE06": {"orbital_that_takes_the_carrier": "By Löwdin's projections at x = 0.5 and one k-point, which can make like atoms differ, it has 33% on C7 (mostly p) and 8% on B1 (mostly p), and 8% on the half of the atoms that is furthest from the defect.", "bonds_and_near_distances_that_change_most_Å_from_0_to_-1": ["C7–B1 2.437 → 1.769", "C3–B1 1.665 → 1.784", "C2–B1 1.644 → 1.753", "C1–B1 1.635 → 1.737", "C3–Si3 1.919 → 1.880", "Si2–C7 1.860 → 1.888"], "columns": "atom | place at x = 0, in Å from the defect's middle | move to x = 1, in Å | moments at x = 0 and 1, in μB | Bader charges likewise", "nearest_atoms": ["Ge1 | 1.52 0.18 -0.05 | 0.00 -0.01 -0.02 | 0.00 0.00 | 1.57 1.56", "C1 | -0.14 -0.69 -0.66 | 0.02 0.01 -0.01 | 0.03 0.00 | -2.41 -2.37", "C2 | -2.93 -0.67 -0.64 | -0.02 0.01 -0.02 | 0.03 0.00 | -2.72 -2.70", "C3 | -1.50 0.13 1.69 | 0.00 0.05 0.02 | 0.03 0.00 | -2.70 -2.68", "C4 | 1.58 0.18 1.90 | 0.00 0.00 -0.01 | 0.00 0.00 | -2.56 -2.57", "C5 | 1.58 2.02 -0.72 | 0.00 0.00 0.00 | 0.00 0.00 | -2.56 -2.57", "C6 | 3.14 -0.73 -0.71 | 0.01 0.00 0.00 | 0.00 0.00 | -2.56 -2.57", "C7 | -1.50 2.12 -0.75 | 0.00 -0.28 0.10 | 0.47 0.00 | -2.25 -2.69", "Si1 | -4.53 0.18 -0.05 | 0.00 0.00 -0.02 | 0.00 0.00 | 2.84 2.84", "Si2 | 0.06 2.87 -0.06 | -0.05 -0.06 -0.01 | 0.04 0.00 | 2.87 2.84", "Si3 | -1.50 1.92 2.39 | 0.00 0.00 0.02 | 0.01 0.00 | 2.84 2.85", "C8 | -6.09 -0.71 -0.69 | -0.01 0.00 0.00 | 0.00 0.00 | -2.85 -2.86"]}, "curves_in_HSE06": {"columns": "x | Q in u½Å | the cell's energy in eV above its own minimum, of B_Si–Ge_Si(0) | of B_Si–Ge_Si(-1). Brackets mark a point that the curve leaves out, as one charge's electrons are changing their state there or before it, and a dash one that wasn't obtained.", "points": ["-1.51 | -2.81 | 2.601 | 5.317", "-1.14 | -2.12 | 1.409 | 3.882", "-0.79 | -1.46 | 0.620 | 2.775", "-0.50 | -0.93 | 0.235 | 2.069", "0.00 | 0.00 | 0.000 | 1.088", "0.25 | 0.46 | 0.039 | 0.700", "0.50 | 0.93 | 0.120 | 0.367", "0.75 | 1.39 | (0.184) | 0.112", "1.00 | 1.85 | (0.161) | 0.000", "1.30 | 2.40 | (0.409) | 0.269", "1.42 | 2.64 | (0.752) | 0.641", "1.58 | 2.93 | – | 1.465", "1.72 | 3.19 | – | 2.681"]}, "host_crystal": {"primitive_cell_Å": ["3.0779 0.0000 0.0000", "-1.5390 2.6655 0.0000", "0.0000 0.0000 10.0772"], "supercell_matrix": [[0, 4, 0], [2, -1, -1], [-5, -2, 0]], "nearest_image_Å": 12.3, "means_over_directions_in_r²SCAN": {"optical_permittivity": 6.64, "static_permittivity": 10.0, "mean_longitudinal_optical_phonon_meV": 121}, "masses_of_one_band_and_valley_in_HSE06": {"electron": {"density_of_states": 0.35, "harmonic_mean": 0.34}, "hole": {"density_of_states": 1.6, "harmonic_mean": 0.68}}}, "notes_on_the_results": {"notes_with_values_in_HSE06_unless_they_name_another_method": ["In HISS the curves leave out one or more points at or between the minima, from where the energy or slope breaks from their trend, so barriers beyond that are less sure."]}, "run_times": ["HSE06 relaxation and search for lower electronic states in our DFT code, 3 runs (160 atoms): 20 to 23 s each on one H100.", "HSE06 in our DFT code: both charges' relaxations, the points of both curves, and the searches for lower electronic states (160 atoms): 150 s on one H100.", "HSE06 relaxation of the perfect supercell, and band edges in the primitive cell, in our DFT code (160 atoms): 12 s on one H200.", "HSE06 electron–phonon couplings with the band edges in our DFT code (160 atoms): 62 s on one H100.", "DD-r²SCAN in our DFT code: both charges' relaxations, the points of both curves, and the searches for lower electronic states (160 atoms): 215 s on one H100.", "DD-r²SCAN relaxation of the perfect supercell, and band edges in the primitive cell, in our DFT code (160 atoms): 15 s on one H100.", "HISS in our DFT code: both charges' relaxations, the points of both curves, and the searches for lower electronic states (160 atoms): 193 s on one H100.", "HISS relaxation of the perfect supercell, and band edges in the primitive cell, in our DFT code (160 atoms): 33 s on one H200.", "r²SCAN in our DFT code: both charges' relaxations, the points of both curves, and the searches for lower electronic states (160 atoms): 856 s on 32 vCPUs (AMD EPYC 9755).", "r²SCAN relaxation of the perfect supercell, and band edges in the primitive cell, in our DFT code (160 atoms): 17 s on 32 vCPUs (AMD EPYC)."]}